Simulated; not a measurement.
{"formula": "Ca3Al2As4", "space_group": "C2/c", "property": "point defect", "of": {"defect": "Si on Al's site"}, "method": {"name": "HSE06 supercell at one k-point, with the atoms held where r²SCAN left them after a search in PBEsol, and corrected for its size", "program": "VASP 6.6.1, with our DFT code for the band gap and the permittivities, and pydefect 0.10.1 for the correction", "known_error": "Twenty donors' levels were 0.13 eV from measured ones on average, but the eight deeper than 0.1 eV were 0.3 off and the worst 1.2."}, "notes": ["Charges from +1 to −1 were calculated, in a supercell of 54 atoms whose images lie 10.1 Å apart. There, at one mean-value k-point, away from Γ, VASP relaxed nine defect structures with PBEsol, and then, with r²SCAN, the best at each charge that the defect held. A relaxation stops, often at its first step in the second functional, once it is predicted to gain under 4 meV more in the first or 8 meV in the second, and that gain is counted. One that runs out of steps may have up to 50 meV left. The size correction (after Kumagai and Oba) uses a static permittivity of 14 to 24 by axis.", "Only the nearest neighbours are listed, so longer bonds may be left out.", "The remaining notes are on the crystal's structure and ground state.", "The gap in r²SCAN is typically 20 to 30% too narrow, by our tests."], "caution": "Some of these results are doubtful; see the notes after them.", "values": {"host_band_gap_eV": 1.73, "stable_charges": [1, 0, -1], "transition_levels": [{"charges": "+1/0", "above_valence_band_eV": 1.42, "below_conduction_band_eV": 0.31}, {"charges": "0/-1", "above_valence_band_eV": 1.43, "below_conduction_band_eV": 0.3}]}, "structure": {"cell": {"a": 12.982, "b": 10.108, "c": 6.636, "beta": 90.79}, "sites": [["Ca", "4e", 0, 0.0988, 0.25], ["Ca", "8f", 0.1214, 0.372, 0.9758], ["Al", "8f", 0.2038, 0.1241, 0.5891], ["As", "8f", 0.1115, 0.3294, 0.4763], ["As", "8f", 0.1544, 0.088, 0.9381]], "relaxed_in": "r²SCAN", "starting_structure": "a calculated one from the Materials Project"}, "ground_state": {"method": "r²SCAN", "program": "our DFT code", "energy_above_hull_meV_per_atom": 0, "magnetic_order": "none"}, "notes_on_the_results": {"notes": ["VASP then ran HSE06 on three of the defect's structures and on the perfect cell, with the atoms held. Those are the states that were stable in r²SCAN or might become so, and the hybrid hasn't tested any other charge. The valence-band top is the perfect cell's highest level, moved by r²SCAN's step from its k-point to the true top, and the gap of 1.7 eV is HSE06's by our DFT code.", "As the Fermi level rises through the gap, the defect's charge goes from +1 to 0, then −1. (+1/0) lies 1.42 eV above the valence-band top and 0.31 eV below the conduction-band bottom. (0/−1) lies 1.43 eV above the valence-band top and 0.30 eV below the conduction-band bottom.", "Counting from the valence-band top, the study from r²SCAN's energies, in the same gap, has (+1/0) at 1.34 eV; (0/−1) at 1.41 eV.", "At a charge of +1, it has 4 As at 2.35 to 2.41 Å, where Al had 4 As at 2.44 to 2.51 Å. At a charge of 0, with one unpaired electron and 32% of the atoms' spin on one Si, it has 4 As at 2.38 to 2.54 Å, where Al had 4 As at 2.44 to 2.51 Å. At a charge of −1, it has 4 As at 2.39 to 2.90 Å, where Al had 4 As at 2.44 to 2.51 Å.", "The charge 0 is stable by only 0.01 eV, which is within this method's error, so it may not be stable at all.", "Another form of this crystal is 4 meV per atom lower, so this one may be unstable to a distortion that this supercell can't hold."]}, "run_times": {"this_property": ["Our DFT code, r²SCAN single point (18 atoms, 24 k-points): 9 s on 4 vCPUs (AMD EPYC).", "Our DFT code, HSE06 single point with band energies (18 atoms, 36 k-points, bands at 1 k-point): 2.3 min on 32 vCPUs (AMD EPYC).", "Our DFT code, r²SCAN single point with band energies (18 atoms, 50 k-points, bands at 4 k-points): 15 s on 4 vCPUs (AMD EPYC).", "Our DFT code, r²SCAN DFPT Γ-point phonons, permittivity and Born charges with their ground state (18 atoms, 54 k-points, further k-points of its own for the field's response): 3.0 min on 16 vCPUs (AMD EPYC).", "pydefect, finite-size charge corrections, 10 runs: 2 to 3 s each on 4 vCPUs (Intel Xeon), summing to 21 s.", "Its runs, timed or not, include those on the perfect crystal, and the semilocal search for the defect's structures."]}}